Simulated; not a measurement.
{"formula": "CaY2Zn", "space_group": "P4/mmm", "property": "optical response and colour of a metal", "method": {"name": "r²SCAN", "program": "dft", "known_error": "In our tests on 21 metals, its reflectance near 633 nm missed the measured one by 4 percentage points in the median, but by 19 to 28 in copper, TiN and AuAl₂, and in an earlier test by 38 in VN."}, "notes": ["The spectrum is that of independent particles, without local fields or spin–orbit coupling. The free electrons' damping isn't calculated, but taken as 0.1 eV. The transitions between bands are smeared by 0.1 eV, and their lifetimes, which would smooth peaks and dips, are left out.", "A reflectance is a flat surface's at normal incidence, and the colour is that of its mirror reflection in daylight. They and ε are means over polarisations. The film is free-standing and has that mean ε, and the sunlight is AM1.5G. The sphere is far smaller than the wavelength, and a value for a range is a mean over photon energy.", "These are the figures of the magnetic order that is given, and can change much with that order. The plasma energy and colour can be far off if the moments are false.", "The lowest plasmon is taken as the first energy at which ε₁ rises through zero with an ε₂ under 2, or under 5 if that zero is sharp. The strongest peak of energy loss can lie far higher. Over 8 eV ε₁ often grazes zero, so the plasmon can be many eV wide, and another zero could have counted. Its energy hasn't been tested against measurement."], "caution": "The crystal's structure or ground state is in some doubt; see the notes after the results.", "values": {"unscreened_plasma_energy_of_free_electrons_eV": 1.48, "polarisation_of_plasmon_and_onset": "none, as they are those of the mean ε", "lowest_plasmon_eV": 11.28, "interband_onset_eV": null, "reflectance_percent": {"450 nm": 48, "550 nm": 63, "633 nm": 61, "650 nm": 61}, "permittivity_at_633_nm": {"ε1": -7.1, "ε2": 17}, "interband_ε2": {"0.5 eV": 75, "0.75 eV": 49, "1 eV": 39, "1.25 eV": 24, "1.5 eV": 22, "2 eV": 16, "3 eV": 6.1, "5 eV": 4.6}, "plasmonic_quality_−ε1/ε2_at_633_nm": 0.43, "colour_CIELAB": {"L*": 83, "a*": -5, "b*": 11, "C*": 13}, "sunlight_absorbed_by_an_opaque_piece_percent": 41, "daylight_through_a_10_nm_film_percent": 34, "width_of_hyperbolic_range_eV": 0.0, "absorption_of_a_small_sphere_in_water_um2_per_um3": {"400 to 700 nm": 32, "700 to 1350 nm": 5.8}, "mean_interband_ε2_from_800_to_2500_nm": 39}, "structure": {"cell": {"a": 3.619, "c": 9.247}, "sites": [["Ca", "1a", 0, 0, 0], ["Y", "2h", 0.5, 0.5, 0.3188], ["Zn", "1b", 0, 0, 0.5]], "relaxed_in": "r²SCAN", "starting_structure": "a calculated one from the Alexandria database"}, "ground_state": {"method": "r²SCAN", "program": "dft", "energy_above_hull_meV_per_atom": 72, "magnetic_order": "antiferromagnetic"}, "notes_on_the_results": {"notes": ["The free electrons' plasma energy is 1.48 eV (1.5 across c and 1.4 along c). The mean ε₁ first rises through zero at 0.11 eV, but with an ε₂ of 111 that is too damped to count as a plasmon. The lowest zero that is sharp, or has little loss, is the plasmon at 11.28 eV. By axis, the lowest plasmons are: none under 8 eV (a zero at 0.12 eV is too damped) across c and 6.20 eV (a zero at 3.62 eV is too damped) along c.", "Up to 8 eV, the mean ε₂ of the transitions between bands has local peaks of 77 at 0.5 eV and 6.2 at 6.6 eV. It is already over 1 at 0.3 eV, the lowest energy that is looked at, so no onset is given. A clear window, in which it stays under 1 just above the plasmon, is looked for only where the plasmon lies under 5 eV.", "At 633 nm, depending on the polarisation, it reflects 62% across c and 57% along c, a contrast of 5 points.", "The absorption of a small sphere of it in water has no strong, clear peak between 0.5 and 5 eV, but rises to 82 μm² per μm³ by 5 eV. The sphere's plasmon needs ε₁ near −3.5 and a small ε₂.", "From 4.63 eV to 5.42 eV, ε₁ is negative for one polarisation and positive for another, and that is the widest of several such stretches. But to count as hyperbolic it has to be larger in size than ε₂ in both, and no such range is 0.05 eV wide. Within that stretch it comes nearest at 5.24 eV, where ε is −1.2 + 4.1i across c and 1.4 + 4.9i along c.", "The remaining notes are on the crystal's structure and ground state.", "Only some starts reach its moments, and DFT often gives such a metal moments that the real one lacks, so this one's may not be real."]}, "run_times": {"this_property": ["r²SCAN single point with independent-particle optics (8 atoms, 972 k-points, 486-point k-mesh for the optics, 141 bands, k·p interpolation between the k-points, spin-polarised): 88 s on 16 vCPUs (AMD EPYC)."]}}